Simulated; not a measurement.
{"formula": "YZrNi8B2", "space_group": "P6/mmm", "property": "plasma frequency and Fermi velocity", "method": {"name": "r²SCAN", "program": "The DFT code and BoltzTraP2 26.3.1", "known_error": "In our tests on 28 metals, its plasma frequencies missed the measured ones by 13% in the median and were mostly too high, most of all in the magnets Fe and FeSn, at 1.7 and 2.6 times the measured."}, "notes": ["BoltzTraP2 interpolated the bands from 750 irreducible k-points. The sums over the Fermi surface are at 300 K, without spin–orbit coupling. The plasma frequency is Drude's, unscreened. All electrons are taken to have one mean free path λ, which isn't calculated. Correlations that make electrons heavier are left out."], "values": {"plasma_frequency_eV": 3.37, "rms_fermi_velocity_1e5_m_per_s": 3.09, "resistivity_times_mean_free_path_1e-16_ohm_m2": 15.2, "lowest_plasma_frequency_eV": 2.6, "highest_plasma_frequency_eV": 4.53, "resistivity_times_mean_free_path_along_best_axis_1e-16_ohm_m2": 9.36, "resistivity_times_mean_free_path_along_worst_axis_1e-16_ohm_m2": 22.0}, "structure": {"cell": {"a": 4.873, "c": 6.899}, "sites": [["Y", "1a", 0, 0, 0], ["Zr", "1b", 0, 0, 0.5], ["Ni", "2c", "1/3", "2/3", 0], ["Ni", "6i", 0.5, 0, 0.2929], ["B", "2d", "1/3", "2/3", 0.5]], "relaxed_in": "r²SCAN", "starting_structure": "a calculated one, made by putting other elements into a structure from the Materials Project or the Crystallography Open Database and relaxing it with the learned potential PET-OMat"}, "ground_state": {"method": "r²SCAN", "program": "dft", "energy_above_hull_meV_per_atom": 17, "magnetic_order": "none"}, "notes_on_the_results": {"notes": ["The plasma frequency is 2.60 eV in the ab plane and 4.53 along c, with a root mean square of 3.37. On their own k-mesh, these sums have 0.54 states per eV and atom at the Fermi level.", "The resistivity times λ is 22.0 × 10⁻¹⁶ Ω m² in the ab plane and 9.36 along c, with a harmonic mean of 15.2."]}, "run_times": {"this_property": ["r²SCAN single point with band energies (12 atoms, 384 k-points, bands at 56 k-points): 19 s on 4 vCPUs (AMD EPYC).", "r²SCAN single point with band energies, 6 runs (12 atoms, 384 k-points): from 11 s (bands at 144 k-points) to 22 s (bands at 320 k-points) on 16 vCPUs (AMD EPYC), summing to 1.7 min.", "BoltzTraP2, band interpolation and Boltzmann transport, 4 runs (12 atoms, 8 bands): from 7 s (56 irreducible k-points) to 14 s (750 irreducible k-points) on 4 vCPUs (AMD EPYC), summing to 36 s.", "Together these used 31 vCPU-minutes."]}}